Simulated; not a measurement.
{"formula": "Mg4TeSe2S", "space_group": "P-4m2", "property": "lattice thermal conductivity", "of": {"temperature_K": 300}, "method": {"name": "the phonons' Boltzmann equation with three-phonon, four-phonon and isotope scattering, and wave-like tunnelling between branches, on forces from r²SCAN+rVV10", "program": "The DFT code, phono3py 4.13 and FourPhonon 1.3, with our own scripts for the force constants", "known_error": "In our test of r²SCAN near 300 K on 44 crystals that are bonded in three dimensions, it lay typically 13% above single crystals' measured values and 50% above polycrystals', and one in ten was off by a factor of 2."}, "notes": ["Te and Se are ordered here on sites with like surroundings, over which a real sample may mix them at random. The conductivity is the ordered model's. Scattering by disorder is left out, so the disordered alloy's may be several times lower, above all where it mixes unlike masses.", "The conductivity is a mean over directions, for the perfect lattice as it is at 0 K, whether or not that survives to this temperature.", "The force constants were fitted to the forces in 140 randomly displaced supercells, with Born charges found by perturbation theory with r²SCAN.", "The strongest bonds set the cubic forces' share, which says little of a loosely held atom.", "The carriers' medians are weighted by the heat that each mode carries, and that of the free path needn't be the product of the other two. These medians follow whichever modes still carry the heat, so more scattering can raise them.", "Branches are counted from the lowest at each wavevector.", "The phonons' mesh has 1,445 wavevectors, and a listed mode's share of the heat is that of all its equivalent wavevectors together. The modes nearest Γ also stand for the longer waves that the mesh misses, so their shares, and those of the lowest frequencies, depend on the mesh.", "Tunnelling between branches is in the conductivity, and is left out of the shares of the heat and of the medians.", "The grains' walls are taken to scatter every phonon. The values by axis within one grain have the bulk crystal's tunnelling.", "An element's sites are numbered in the order in which the structure lists them.", "Wavevectors q are in the reciprocal axes of the conventional cell.", "The values leave out spin–orbit coupling.", "The remaining notes are on the crystal's structure and ground state.", "The gap in r²SCAN+rVV10 is typically 20 to 30% too narrow, by our tests."], "structure": {"cell": {"a": 4.259, "c": 11.794}, "sites": [["Mg", "2g", 0, 0.5, 0.1467], ["Mg", "2g", 0, 0.5, 0.6077], ["Te", "1a", 0, 0, 0], ["Se", "2f", 0.5, 0.5, 0.2702], ["S", "1d", 0, 0, 0.5]], "relaxed_in": "r²SCAN+rVV10", "starting_structure": "a calculated one, made by putting other elements into a structure from the Materials Project or the Crystallography Open Database and relaxing it with the learned potential PET-OMat"}, "values": {"conductivity_W_per_m_K": 9.7, "conductivity_by_axis_W_per_m_K": {"a": 11, "b": 11, "c": 6.2}, "isotopically_pure_conductivity_W_per_m_K": 10, "conductivity_in_100_nm_grains_W_per_m_K": 5.3, "conductivity_by_axis_within_one_100_nm_grain_W_per_m_K": {"a": 6.6, "b": 6.6, "c": 2.6}, "frequency_below_which_heat_is_carried_in_100_nm_grains_cm-1": {"50%": 64, "90%": 129}, "percent_of_heat_by_the_lowest_three_branches_in_100_nm_grains": 45, "lattice_thermal_diffusivity_mm2_per_s": 6.8, "isochoric_heat_capacity_MJ_per_m3_K": 1.42, "heat_carriers": {"median_free_path_nm": 54, "median_speed_km_per_s": 2.1, "median_lifetime_ps": 30, "percent_of_heat_capacity_that_carries_half_the_heat": 2.5}, "frequency_below_which_heat_is_carried_cm-1": {"50%": 47, "90%": 110}, "percent_of_heat_by_frequency_cm-1": {"0 to 20": 12, "20 to 40": 30, "40 to 60": 22, "60 to 80": 13, "80 to 100": 10, "100 to 120": 6, "120 to 140": 3, "over 140": 5}, "percent_of_heat_by_branch": {"1": 20, "2": 24, "3": 18, "4": 7, "5": 6, "6": 5, "7 to 24": 19}, "modes_that_carry_the_most_heat": [{"branch": 3, "at": "q = (1/17, 0, 0)", "equivalent_wavevectors": 4, "frequency_cm-1": 22, "speed_km_per_s": 4.7, "lifetime_ps": 180, "percent_of_heat": 3.7}, {"branch": 3, "at": "q = (1/17, 0, 1/5)", "equivalent_wavevectors": 8, "frequency_cm-1": 35, "speed_km_per_s": 4.5, "lifetime_ps": 76, "percent_of_heat": 2.9}, {"branch": 2, "at": "q = (1/17, 0, 0)", "equivalent_wavevectors": 4, "frequency_cm-1": 13, "speed_km_per_s": 2.8, "lifetime_ps": 290, "percent_of_heat": 2.2}, {"branch": 2, "at": "q = (2/17, 1/17, 1/5)", "equivalent_wavevectors": 16, "frequency_cm-1": 29, "speed_km_per_s": 2.9, "lifetime_ps": 76, "percent_of_heat": 1.8}, {"branch": 2, "at": "q = (1/17, 1/17, 0)", "equivalent_wavevectors": 4, "frequency_cm-1": 17, "speed_km_per_s": 2.5, "lifetime_ps": 290, "percent_of_heat": 1.6}, {"branch": 1, "at": "q = (1/17, 0, 1/5)", "equivalent_wavevectors": 8, "frequency_cm-1": 15, "speed_km_per_s": 2.3, "lifetime_ps": 150, "percent_of_heat": 1.5}, {"branch": 3, "at": "q = (1/17, 1/17, 0)", "equivalent_wavevectors": 4, "frequency_cm-1": 29, "speed_km_per_s": 4.2, "lifetime_ps": 99, "percent_of_heat": 1.5}, {"branch": 2, "at": "q = (1/17, 0, 1/5)", "equivalent_wavevectors": 8, "frequency_cm-1": 17, "speed_km_per_s": 2.3, "lifetime_ps": 140, "percent_of_heat": 1.4}], "heat_capacity_weighted_anharmonic_linewidth_percent_of_frequency": 0.82, "cubic_forces_at_classical_thermal_displacements_percent_of_harmonic": 21, "four_phonon_percent_of_heat_carrying_phonons_scattering": 12, "tunnelling_percent_of_conductivity": 1}, "ground_state": {"method": "r²SCAN+rVV10", "program": "dft", "energy_above_hull_meV_per_atom": 48, "magnetic_order": "none"}, "notes_on_the_results": {"notes": ["The conductivity would be 16% higher without four-phonon scattering, and 5% lower in the relaxation-time approximation.", "Our own correction for the longest sound waves, which phono3py's mesh samples poorly, gives 9% of the conductivity.", "By the fitted force constants, the lowest optical mode at Γ is 52 cm⁻¹, moving the atoms mostly perpendicular to c, with 49% of its kinetic energy on Te, 26% on Se and 21% on Mg (17% on Mg1); and the lowest mode of the waves that double the cell, at Z, is 32 cm⁻¹, moving the atoms mostly perpendicular to c, with 50% of its kinetic energy on Te, 25% on Se and 21% on Mg (11% on Mg1 and 10% on Mg2). Under 40 cm⁻¹ the fit can be off by tens of cm⁻¹, and can hide a weak instability.", "A separate calculation of its harmonic spectrum, by frozen waves, found no imaginary mode at its own wavevectors."]}, "run_times": {"this_property": ["Drawing of randomly displaced supercells: 1 s on 4 vCPUs (AMD EPYC).", "r²SCAN+rVV10 single point, 116 runs: from 8 s (32 atoms, 2×2×2 k-mesh) to 21 s (40 atoms, 12 k-points) on 16 vCPUs (AMD EPYC), summing to 25 min.", "r²SCAN+rVV10 single point, 28 runs (24 atoms, 12 k-points): 17 to 27 s each on 4 vCPUs (AMD EPYC), summing to 9.4 min.", "r²SCAN DFPT permittivity and Born charges with their ground state (8 atoms, 100 k-points, further k-points of its own for the field's response): 27 s on 16 vCPUs (AMD EPYC).", "phono3py and FourPhonon, phonon Boltzmann transport with three-phonon scattering and randomly sampled four-phonon processes, after a fit of force constants to given forces (8 atoms, 1,445 three-phonon q-points): 4.2 min on 16 vCPUs (AMD EPYC).", "Together these used 8.5 vCPU-hours."]}}